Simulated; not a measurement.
{"fragment": "Al(CH3)Cl", "formula": "AlCH3Cl", "face": "RuAl(110)", "about": "Part of a network of reactions for the thermal atomic layer deposition of RuAl on itself. The slab was cut from the crystal at rev-vdW-DF2's lattice (a = 2.993 Å), and is 6.3 Å thick, with its lowest 50% of atoms held and Al and Ru outermost. In rev-vdW-DF2 its surface energy is 42% above that of the lowest face that was tried, (100), at chemical potentials midway between those of the film's equilibria with its two neighbouring solids. In rev-vdW-DF2's tests of this slab with Cl, CO and an adatom, a finer k-mesh than the energies' moved an energy of adsorption by up to 0.007 eV (0.4%), a wider cell (where the site was the same) by 0.01 eV (0.6%), and more held layers by 0.05 eV (2.7%), where the percentages are of those energies' mean size. The clean slab has no moment in rev-vdW-DF2, but r²SCAN+rVV10 has a magnetic state that is 1 meV an atom lower, which isn't used.", "method": "Plane-wave PAW DFT. rev-vdW-DF2 made the structures and vibrations, from starts that learned potentials proposed, and r²SCAN+rVV10, optB88-vdW and RPBE are single points on those structures. optB88-vdW is close kin to rev-vdW-DF2, so their agreement shows little, and RPBE has no dispersion, so it binds large fragments too weakly. A star marks what is adsorbed. Each fragment is alone in its cell on a clean face, where a film that grows is crowded and rough. Energies are electronic, with no zero-point energy unless they say so. The slab is Al32Ru32, with its lowest 32 atoms held, in a cell of 1.01 nm² by 25 Å, with a dipole correction. Its k-mesh is 2×2 shifted for structures and 3×3 for energies, which are extrapolated from a Gaussian smearing of 0.2 eV. Each energy had a search for lower electronic states. rev-vdW-DF2's also tested for a magnet, and the other methods have spin only where it found one. Free molecules and solids were relaxed in rev-vdW-DF2 too, in cells and meshes of their own, and each method has one cutoff for them and the slab. Atoms count as bonded within 1.22 times the sum of their covalent radii plus 0.1 Å, and hollows of different stacking aren't told apart. Wavenumbers are with the slab held still, so by the reduced mass the stretch of a bond to one of its atoms is too low, by up to about half where that atom is much the lighter.", "search": "The learned potential PET-MAD relaxed 112 starts, which were made by docking it at random sites. It then tried 64 changes to the lowest. Another learned potential relaxed 144 more starts. DFT relaxed 5 of the proposed structures.", "known_errors": ["Against 9 binding energies of H, O and small molecules on Ru, Rh and Ir, derived from measurements, the mean absolute error was 0.33 eV (29% of the mean size) in rev-vdW-DF2, 0.49 (43%) in r²SCAN+rVV10, 0.33 (29%) in optB88-vdW and 0.29 (25%) in RPBE. In rev-vdW-DF2, all of them were too strong. RPBE's error is mostly that of NH₃ and two alkanes, which it binds too weakly or not at all. In rev-vdW-DF2, 7 differences between them of over 0.2 eV (0.61 on average) were 25% off, and 100% had the right sign. So rev-vdW-DF2 missed our pass mark (0.2 eV and 25%, with differences under 50% off and 85% right in sign). Trends between faces are barely tested. No measured case had a halogen, a precursor or a large ligand, or was on Mo or a compound.", "In all 26 whole reactions that were checked against tabulated enthalpies (of metal halides, carbonyls and RuO₄), all four methods put the way from the gaseous precursor to the film too far uphill, by a mean 1.6 to 1.9 eV a molecule (47% to 57% of the mean size). Their spread doesn't show this error, and how it's shared among the steps is unknown.", "A random 75 early fragments were searched again, about three times as hard and from another seed. In rev-vdW-DF2 that found a state over 0.1 eV lower (3% of a mean formation energy) in 6 of them, by at most 0.8 eV. The larger ones among them had had about 50 to 65 starts on PET-MAD, where later ones have 112."], "first_starts_that_became_something_else_on_PET-MAD": {"Al(CH3)* + Cl*": 34, "AlCl* + CH3*": 10}, "formation_energy_eV": {"reaction": "Al(solid) + CH4(g) + HCl(g) → Al(CH3)Cl* + H2(g)", "rev-vdW-DF2": -2.27, "r²SCAN+rVV10": -2.44, "optB88-vdW": -2.41, "RPBE": -1.54, "range": "0.90 eV, 42% of their mean size (0.17 eV without RPBE)", "signs": "agree"}, "in_rev-vdW-DF2": {"bonded": "Al to 2 Al and 2 Ru; Cl to 1 Ru", "bonds_to_the_slab_Å": {"Al1–Ru(s)": [2.45, 2.67], "Al1–Al(s)": [2.94, 3.01], "Cl6–Ru(s)": [2.53]}, "own_bonds_Å": {"Al1–C2": 1.97, "C2–H3": 1.1, "C2–H4": 1.1, "C2–H5": 1.1, "Al1–Cl6": 2.27}, "bader_charge_e": 0.53, "bader_charges_e": {"Al1": 1.9, "C2": -0.7, "H3": 0.01, "H4": 0.01, "H5": 0.01, "Cl6": -0.71}, "work_function_eV": {"clean": 4.91, "with_it": 4.86}, "d_band_centre_of_the_bonded_atoms_when_clean_eV": -0.83, "largest_move_of_a_slab_atom_Å": 0.18, "wavenumbers_cm-1": "26i 54 60 91 109 148 183 231 352 615 616 672 1149 1386 1398 2933 3010 3037", "poses_and_their_eV_above_it_on_the_structures_mesh": [["Al to 2 Al and 2 Ru; Cl to 1 Ru", 0.0], ["Al to 2 Al and 2 Ru; C to 1 Ru", 0.14], ["Al to 2 Al and 1 Ru; Cl to 1 Ru", 0.17]], "structure_Å": "Al1 0.00 0.00 2.07; C2 -0.35 -0.89 3.78; H3 -0.95 -0.23 4.43; H4 -0.89 -1.84 3.64; H5 0.61 -1.09 4.29; Cl6 1.07 1.93 2.63; Al(s) -1.61 1.45 -0.03; Al(s) 1.81 -0.97 -0.03; Ru(s) -0.80 -1.02 -0.01; Ru(s) 1.02 1.52 0.13"}, "run_times": ["a search for a fragment's poses with the learned potential PET-MAD (70 atoms): 335 s on 16 vCPUs (AMD EPYC).", "relaxations with a learned potential, and not DFT (70 atoms): 11 s on one shared H100.", "rev-vdW-DF2 relaxation of a slab, 6 runs (64 to 70 atoms): 22 to 253 s each on 16 vCPUs (AMD EPYC, Intel Xeon).", "rev-vdW-DF2 single point on a slab, with a search for lower electronic states, 3 runs (64 to 70 atoms): 15 to 615 s each on 16 vCPUs (AMD EPYC, Intel Xeon).", "r²SCAN+rVV10 single point on a slab, with a search for lower electronic states, 2 runs (64 to 70 atoms): 138 to 202 s each on 16 vCPUs (AMD EPYC, Intel Xeon).", "optB88-vdW single point on a slab, with a search for lower electronic states, 2 runs (64 to 70 atoms): 29 to 111 s each on 16 vCPUs (AMD EPYC, Intel Xeon).", "RPBE single point on a slab, with a search for lower electronic states, 2 runs (64 to 70 atoms): 24 to 46 s each on 16 vCPUs (AMD EPYC, Intel Xeon).", "rev-vdW-DF2 force constants of an adsorbate by finite differences in the DFT code (70 atoms): 1,246 s on 16 vCPUs (Intel Xeon)."]}